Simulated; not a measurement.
{"formula": "LaScZn2", "space_group": "Fm-3m", "property": "magnetic ordering temperature, exchange couplings and magnons", "method": {"name": "r²SCAN linear response, with a classical Monte Carlo", "program": "The DFT code and UppASD 6.0.2"}, "notes": ["The spins are turned slightly, with all the electrons free to relax, and the energy is mapped on E = −Σ J e·e over pairs of unit vectors, so a positive J favours parallel spins.", "The Curie–Weiss temperature is much rougher than an ordering temperature, and can have the wrong sign where couplings compete.", "A coupling's neighbours are the number of such pairs that an atom of its first site has, on average."], "caution": "Some of these results are doubtful; see the notes after them.", "structure": {"cell": {"a": 7.14}, "sites": [["La", "4a", 0, 0, 0], ["Sc", "4b", 0.5, 0.5, 0.5], ["Zn", "8c", 0.25, 0.25, 0.25]], "relaxed_in": "r²SCAN", "starting_structure": "a calculated one from the Alexandria database"}, "values": {"curie_temperature_K": 33, "mean_field_temperature_K": 39, "curie_weiss_temperature_K": 39, "model_keeps_the_order": true, "magnon_bandwidth_meV": 64, "spin_wave_stiffness_meV_Å2": 279, "exchange_stiffness_pJ_per_m": 0.49, "mean_spins_with_what_they_induce_μB": {"Sc": 0.4}, "chief_couplings": [{"pair": "Sc–Sc", "distance_Å": 5.05, "neighbours": 12, "J_meV": 0.6}, {"pair": "Sc–Sc", "distance_Å": 7.14, "neighbours": 6, "J_meV": 0.35}, {"pair": "Sc–Sc", "distance_Å": 8.74, "neighbours": 24, "J_meV": 0.04}, {"pair": "Sc–Sc", "distance_Å": 10.1, "neighbours": 12, "J_meV": -0.06}, {"pair": "Sc–Sc", "distance_Å": 11.29, "neighbours": 24, "J_meV": 0.02}]}, "ground_state": {"method": "r²SCAN", "program": "dft", "energy_above_hull_meV_per_atom": 74, "magnetic_order": "ferromagnetic", "kind_of_order_is_decided_in_this_method": false}, "notes_on_the_results": {"notes": ["No d or f shell in it has a moment of over 0.25 μB, so the model takes the atoms with the largest moments for its spins. Such moments needn't act as rigid spins, so its temperatures may be far off.", "In this calculation it is a metal. The moment on La (0.13 μB) counts as induced, and not as a spin. Induced moments are by Hirshfeld's partitioning.", "All of one atom's couplings add up to: Sc +9.98 meV. The model fades them out between 12 and 24 Å, and each sum is of the faded ones, though the chief couplings are given whole.", "In the model this order is stable against every small turn, so no spiral, canting or other order lies lower.", "Moments this small change their size as they turn, which the model leaves out, so the temperatures may be wrong by a factor of two or more.", "The magnons are from linear spin-wave theory without anisotropy. The higher magnons would be broadened by the electrons' spin flips. The model holds these small moments at a fixed size, so its magnons may be far off.", "The response is on a k-mesh of 1,024 points, with a smearing of 0.1 eV.", "A metal's distant couplings converge slowly. In our test on 142 metals of up to 16 atoms, by the force theorem, a k-mesh 1.5 times as fine, with the couplings faded out by 36 Å, changed the mean-field temperature by a median 1%. It changed those stiffnesses and magnon speeds that we would give as values by a median 3%, and one in ten by over 14%, and it reversed the order's stability against small turns in 9 of the metals.", "The remaining notes are on the crystal's structure and ground state.", "The magnetic order is undecided, since the lowest states are too close to rank with confidence. DFT often gives a metal weak moments that the real one lacks, so this one's may not be real."]}, "run_times": {"this_property": ["r²SCAN single point (4 atoms, 6×6×6 k-mesh, spin-polarised, light settings): 5 s on 4 vCPUs (Intel Xeon).", "r²SCAN single point with exchange couplings (4 atoms, 1,024 k-points, spin-polarised): 4.0 min on 8 vCPUs (Intel Xeon).", "UppASD, classical Heisenberg Monte Carlo temperature scan with the model's ground state and spin waves (1 spin and 313 couplings per cell, supercells of some thousands of spins): 4.7 min on 2 vCPUs (AMD EPYC).", "Together these used 42 vCPU-minutes."]}}